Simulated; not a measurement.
{"formula": "LaYCu2O2Te2", "space_group": "P4mm", "property": "refractive index and optical absorption", "method": {"name": "r²SCAN by independent particles, moved to HSE06's gap, without excitons, local fields, phonons or spin–orbit coupling", "program": "dft", "known_error": "In our tests on 54 crystals with direct gaps over 1.2 eV, it missed the refractive index measured below the gap by 3% on average, while Abbe numbers were about a quarter too high, and absorption near the edge was often only half the measured."}, "notes": ["If p, d or f levels of Te form a band edge, spin–orbit coupling mixes them, which can brighten a weak or forbidden transition, though not one that parity forbids, and can shrink the spread between polarisations. r²SCAN misplaces the f levels of La, so the transitions from or to them are unreliable.", "The onsets share the error of HSE06's gap. In our tests on 80 compounds of Cu or Ag, HSE06 missed the measured gap by 0.35 eV on average, and was usually too narrow.", "The remaining notes are on the crystal's structure and ground state.", "r²SCAN puts Cu's and Ag's filled d levels too high, so such a compound's gap is typically 0.6 to 1.1 eV too narrow, and can close.", "With spin–orbit coupling a gap in r²SCAN is usually too narrow, so it needn't be nearer the real one than the gap without."], "caution": "Some of these results are doubtful; see the notes after them.", "values": {"refractive_index_at_long_wavelengths": 2.74, "electronic_permittivity": 7.53, "refractive_index_at_589_nm": 3.0, "refractive_index_at_589_nm_by_polarisation": {"across c": 3.03, "along c": 2.93}, "birefringence_at_long_wavelengths": 0.048, "birefringence_at_589_nm": 0.097, "abbe_number": null, "onset_of_direct_absorption_at_1_per_μm_eV": 2.44, "onset_above_band_gap_eV": 0.42, "onset_of_direct_absorption_at_10_per_μm_eV": 3.42, "direct_absorption_at_589_nm_per_μm": 0, "efficiency_of_an_ideal_solar_cell_0.5_μm_thick_by_direct_absorption_percent": 11.0}, "structure": {"cell": {"a": 4.079, "c": 9.401}, "sites": [["La", "1a", 0, 0, 0], ["Y", "1b", 0.5, 0.5, 0.24], ["Cu", "2c", 0.5, 0, 0.6211], ["O", "2c", 0.5, 0, 0.1323], ["Te", "1a", 0, 0, 0.4416], ["Te", "1b", 0.5, 0.5, 0.7997]], "relaxed_in": "r²SCAN", "starting_structure": "a calculated one from the Open Quantum Materials Database"}, "ground_state": {"method": "r²SCAN", "program": "dft", "energy_above_hull_meV_per_atom": 38, "magnetic_order": "none"}, "notes_on_the_results": {"notes": ["Every transition is moved up by 0.74 eV, which makes the least direct gap 2.37 eV, as in HSE06. The band gap in HSE06 is 2.02 eV, and without phonons nothing is absorbed between the two.", "The transition across r²SCAN's least direct gap, at Γ, is weak: its Kane energy 2|p|²/m is 0.59 eV, as a mean over polarisations (0.89 across c and 0.00 along c). That is summed over the 2 transitions within about 0.03 eV of the lowest. The first transition at that point whose mean Kane energy is 1 eV or more lies 0.33 eV higher.", "Some polarisation reaches 1 per μm at 2.41 eV, and at 3.05 eV all of them do, a spread of 0.64 eV. By axis, it is first reached at 2.41 eV across c and 3.05 eV along c.", "Up to 9 eV, the mean ε₂, smoothed, has peaks of 14 at 4.4 eV and 11 at 6.9 eV.", "The mean index rises by 0.2601 from 656 to 486 nm, for an Abbe number of 7.7, which doesn't count, since the crystal absorbs at or near those wavelengths.", "Sunlight (AM1.5G) offers 14.2 mA/cm² above the band gap of 2.02 eV, of which a film 500 nm thick on a mirror, with no reflection at its front, absorbs 7.0 by direct transitions. With only the radiative loss of a perfect absorber with that gap, a film's efficiency would be 11.0%. With so indirect a gap a real film also absorbs with a phonon's help, as silicon does, and could be far more efficient.", "Spin–orbit coupling, which is left out, narrows the least direct gap by 0.22 eV, and may move the onsets by as much."]}, "run_times": {"this_property": ["HSE06 single point with band energies (8 atoms, 147 k-points, bands at 5 k-points): 48 s on 16 vCPUs (AMD EPYC).", "r²SCAN single point with independent-particle optics, 2 runs (8 atoms, 100 k-points): 12 s (1 k-point for the optics, 31 empty bands) and 2.4 min (48 empty bands) on 4 vCPUs (AMD EPYC).", "Together these used 23 vCPU-minutes."]}}